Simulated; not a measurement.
{"formula": "KCu2IBr2", "space_group": "P2_1/m", "property": "relaxed structure and formation energy", "method": {"name": "r²SCAN+rVV10", "program": "dft"}, "notes": ["A learned potential took the relaxation's first steps, and DFT finished it. No distortion of lower symmetry was looked for, except any that an order of spins or orbitals brings, so the crystal may be unstable against one.", "The values with spin–orbit coupling rest on a further run, with no atom moved. All the others leave it out.", "The hull is built from a list of measured and predicted phases of these elements, in the same method. Most of those were relaxed by a learned potential and then loosely by DFT, which in a few left the potential's cell as it was.", "In our tests the cohesive energies of 22 transition metals missed by 0.4 eV per atom on average, and a compound carries its elements' errors in proportion.", "A label such as Br1 counts that element's sites, in the structure's order.", "The formation energy is relative to bcc K, fcc Cu, solid I₂ and solid Br₂.", "Our list of phases has no other structure of this formula, so none was compared.", "r²SCAN binds monovalent Cu in halides too weakly against divalent Cu and the metal, by 0.3 to 0.5 eV for each Cu atom in our tests against measurement. So it makes the real CuCl, CuBr and CuI unstable, and halides with less Cu too stable.", "r²SCAN+rVV10 puts Cu's and Ag's filled d levels too high, so such a compound's gap is typically 1 to 2 eV too narrow, and can close."], "values": {"formation_energy_eV_per_atom": -0.831, "energy_above_hull_meV_per_atom": 12, "cohesive_energy_eV_per_atom": 3.1, "band_gap_eV": 2.32, "gap_is_direct": true, "least_direct_gap_eV": 2.32, "density_g_per_cm3": 4.61, "volume_Å3_per_atom": 27.18, "magnetic_order": "none", "formation_energy_with_spin_orbit_eV_per_atom": -0.824, "band_gap_with_spin_orbit_eV": 2.26, "least_direct_gap_with_spin_orbit_eV": 2.26, "dimensions_of_bonding": 3, "is_polar": false, "nearest_neighbours_Å": {"Cu–Br": 2.48, "Cu–I": 2.65, "K–Br": 3.26}, "neighbours": {"K": "6 Br at 3.26 to 3.40 Å, 3 I (2 at 3.94 and 1 at 4.20 Å) and 2 Cu at 4.10 Å", "Cu": "2 Br at 2.48 and 2.50 Å, 3 Cu (1 at 2.56, 1 at 2.64 and 1 at 2.65 Å) and 2 I at 2.65 and 2.67 Å [CuBr₂I₂ tetrahedron, angles 98 to 122°]", "I": "4 Cu (2 at 2.65 and 2 at 2.67 Å) and 3 K (2 at 3.94 and 1 at 4.20 Å)", "Br1": "2 Cu at 2.50 Å (64° apart) and 3 K (1 at 3.27 and 2 at 3.30 Å)", "Br2": "2 Cu at 2.48 Å (64° apart) and 3 K (1 at 3.26 and 2 at 3.40 Å)"}, "lowest_mixture_of_other_formulas": [{"formula": "KBr", "space_group": "Fm-3m", "share_of_atoms": 0.333, "formation_energy_eV_per_atom": -1.979, "structure_is_from": "the Materials Project"}, {"formula": "Cu4I5", "space_group": "I-4", "share_of_atoms": 0.3, "formation_energy_eV_per_atom": -0.215, "structure_is_from": "OQMD"}, {"formula": "Cu3Br4", "space_group": "P-43m", "share_of_atoms": 0.292, "formation_energy_eV_per_atom": -0.405, "structure_is_from": "OQMD"}, {"formula": "Cu", "share_of_atoms": 0.075}], "energy_above_that_mixture_meV_per_atom": 12}, "structure": {"cell": {"a": 7.692, "b": 5.286, "c": 8.548, "beta": 110.22}, "sites": [["K", "2e", 0.1736, 0.25, 0.3646], ["Cu", "4f", 0.3907, 0.4996, 0.8482], ["I", "2e", 0.708, 0.25, 0.9246], ["Br", "2e", 0.0994, 0.25, 0.7191], ["Br", "2e", 0.6091, 0.25, 0.3976]], "relaxed_in": "r²SCAN+rVV10", "before_relaxation": {"source": "a calculated one from the Open Quantum Materials Database", "space_group": "P2_1/m", "cell": {"a": 7.658, "b": 5.407, "c": 9.386, "beta": 111.43}, "sites": [["K", "2e", 0.1836, 0.25, 0.4057], ["Cu", "4f", 0.3887, 0.5002, 0.8564], ["I", "2e", 0.7088, 0.25, 0.9399], ["Br", "2e", 0.0916, 0.25, 0.7238], ["Br", "2e", 0.5983, 0.25, 0.3691]]}}, "notes_on_the_results": {"notes": ["Through its 2 I and 2 Br, Cu shares edges with 3 Cu, and corners with 2 Cu (Cu–I–Cu 88°). That count leaves out K.", "No moments survive from a start with parallel spins.", "The band gap is direct, at Γ."], "on_the_method": {"known_error": "On compounds with a large volume per atom in our tests, it missed measured formation enthalpies by 0.06 eV per atom and volumes by 1.7% on average. Its competing phases and elements may have used any of our builds. Put on one zero, their energies agreed within 0.13 meV per atom in nine of ten, but about one magnetic run in fifty ended in another state."}}, "run_times": {"relaxation_and_ground_state": ["The learned potential PET-MAD, first guess at the structure, which DFT may not use (12 atoms): 10 s on 4 vCPUs (AMD EPYC).", "r²SCAN+rVV10 single point, 2 runs (12 atoms): 12 s (24 k-points) and 29 s (36 k-points, spin-polarised) on 4 vCPUs (Intel Xeon).", "r²SCAN+rVV10 single point (12 atoms, 120 k-points): 9 s on 16 vCPUs (Intel Xeon).", "r²SCAN+rVV10 relaxation (12 atoms, 36 k-points, 7 steps): 19 s on 16 vCPUs (Intel Xeon).", "r²SCAN+rVV10 single point with band energies (12 atoms, 36 k-points, bands at 75 k-points): 12 s on 16 vCPUs (Intel Xeon).", "r²SCAN+rVV10 single point with band energies (12 atoms, 36 k-points, bands at 5 k-points): 13 s on 4 vCPUs (Intel Xeon).", "r²SCAN+rVV10+SOC single point with band energies (12 atoms, 24 k-points, bands at 12 k-points): 15 s on 16 vCPUs (Intel Xeon).", "Together these used 19 vCPU-minutes."]}}